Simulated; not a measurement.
{"formula": "MgGe4V2O12", "space_group": "P1", "property": "relaxed structure and formation energy", "method": {"name": "r²SCAN+U (U = 1 eV on V)", "program": "dft", "known_error": "On oxides and halides with a U in our tests, it missed measured formation enthalpies by 0.03 eV per atom and volumes by 1% on average. Its competing phases and elements may have used any of our builds. Put on one zero, their energies agreed within 0.13 meV per atom in nine of ten, but about one magnetic run in fifty ended in another state."}, "notes": ["A learned potential took the relaxation's first steps, and DFT finished it. No distortion of lower symmetry was looked for, except any that an order of spins or orbitals brings, so the crystal may be unstable against one.", "The hull is built from a list of measured and predicted phases of these elements, in the same method. Most of those were relaxed by a learned potential and then loosely by DFT, which in a few left the potential's cell as it was.", "The energies of the metals with a U, and of O₂, F₂ and Cl₂, each have a shift that is fitted to measured formation enthalpies.", "A label such as Ge1 counts that element's sites, in the structure's order.", "Its gap is called direct or indirect in the zone of the magnetic cell, which is twice as large as the crystal's primitive cell and folds its bands.", "In our tests on oxides, the gap in r²SCAN with a U missed measured ones by 0.5 eV on average, and was about as often too wide as too narrow.", "r²SCAN+U can choose the wrong magnetic order, or give one to a crystal that really has none.", "With a U, an order of the d orbitals can distort a crystal far more than it really does."], "caution": "Some of these results are doubtful; see the notes after them.", "structure": {"cell": {"a": 5.447, "b": 6.728, "c": 6.856, "alpha": 79.92, "beta": 73.41, "gamma": 72.31}, "sites": [["Mg", "1a", 0, 0, 0], ["Ge", "1a", 0.015, 0.5361, 0.8825], ["Ge", "1a", 0.5063, 0.3515, 0.0747], ["Ge", "1a", 0.5114, 0.9056, 0.6636], ["Ge", "1a", 0.9801, 0.1095, 0.4798], ["V", "1a", 0.4961, 0.8162, 0.187], ["V", "1a", 0.9892, 0.6307, 0.3668], ["O", "1a", 0.0114, 0.3475, 0.3502], ["O", "1a", 0.0859, 0.9258, 0.2951], ["O", "1a", 0.1583, 0.0299, 0.6712], ["O", "1a", 0.3501, 0.4173, 0.8725], ["O", "1a", 0.3938, 0.544, 0.2454], ["O", "1a", 0.4079, 0.8481, 0.9273], ["O", "1a", 0.583, 0.084, 0.1442], ["O", "1a", 0.6043, 0.7594, 0.451], ["O", "1a", 0.6507, 0.1177, 0.6049], ["O", "1a", 0.8545, 0.332, 0.9607], ["O", "1a", 0.9045, 0.7121, 0.0718], ["O", "1a", 0.9379, 0.6733, 0.6617]], "relaxed_in": "r²SCAN+U (U = 1 eV on V)", "before_relaxation": {"source": "a calculated one from the Materials Project", "space_group": "C2", "cell": {"a": 10.447, "b": 8.909, "c": 5.561, "beta": 112.17}, "sites": [["Mg", "2a", 0, 0, 0], ["Ge", "4c", 0.2061, 0.3202, 0.9829], ["Ge", "4c", 0.2115, 0.1323, 0.4986], ["V", "2a", 0, 0.6306, 0], ["V", "2b", 0, 0.816, 0.5], ["O", "4c", 0.1062, 0.6536, 0.3917], ["O", "4c", 0.1087, 0.8178, 0.9064], ["O", "4c", 0.1142, 0.9662, 0.4084], ["O", "4c", 0.1384, 0.257, 0.6583], ["O", "4c", 0.1452, 0.1853, 0.1549], ["O", "4c", 0.1573, 0.5002, 0.0259]]}}, "values": {"formation_energy_eV_per_atom": -2.169, "energy_above_hull_meV_per_atom": 43, "band_gap_eV": 1.67, "gap_is_direct": false, "least_direct_gap_eV": 1.74, "density_g_per_cm3": 4.43, "volume_Å3_per_atom": 12.02, "magnetic_order": "antiferromagnetic", "kind_of_order_is_decided_in_this_method": true, "net_moment_μB_per_formula_unit": 0.0, "dimensions_of_bonding": 3, "is_polar": true, "nearest_neighbours_Å": {"Ge–O": 1.72, "V–O": 1.89, "Mg–O": 2.1}, "neighbours": {"Mg": "6 O at 2.10 to 2.17 Å", "Ge1, Ge2 and Ge4": "4 O at 1.72 to 1.81 Å [GeO₄, with angles of 90 to 125°]", "Ge3": "5 O (4 at 1.74 to 1.84 and 1 at 2.37 Å)", "V1": "6 O at 1.93 to 2.08 Å [VO₆ octahedron, angles 80 to 101°]", "V2": "6 O at 1.89 to 2.15 Å [VO₆ octahedron, uneven bonds, angles 77 to 109°]", "O1": "1 Ge at 1.72 Å and 1 V at 1.89 Å (Ge–O–V 147°)", "O2 and O11": "1 Ge at 1.76 to 1.78 Å, 2 V at 2.08 to 2.15 Å and 1 Mg at 2.10 to 2.15 Å", "O3 and O10": "2 Ge at 1.77 to 1.84 Å (128 to 133° apart) and 1 Mg at 2.13 to 2.17 Å", "O4 and O9": "2 Ge at 1.74 to 1.75 Å (126 to 128° apart)", "O5 and O8": "1 Ge at 1.75 to 1.77 Å and 2 V at 1.96 to 2.06 Å", "O6 and O7": "1 Ge at 1.73 to 1.74 Å, 1 V at 1.93 to 1.95 Å and 1 Mg at 2.10 to 2.14 Å", "O12": "2 Ge at 1.72 and 2.37 Å and 1 V at 2.02 Å"}, "shortest_distances_of_other_pairs_Å": {"Mg–Ge": 2.98, "V–V": 3.1, "Ge–Ge": 3.11, "Ge–V": 3.11, "Mg–V": 3.14}, "lowest_mixture_of_other_formulas": [{"formula": "GeO2", "space_group": "P4_2/mnm", "share_of_atoms": 0.474, "formation_energy_eV_per_atom": -1.917, "structure_is_from": "the Materials Project"}, {"formula": "V2O3", "space_group": "C2/c", "share_of_atoms": 0.263, "formation_energy_eV_per_atom": -2.517, "structure_is_from": "the Materials Project"}, {"formula": "MgGeO3", "space_group": "C2/c", "share_of_atoms": 0.263, "formation_energy_eV_per_atom": -2.44, "structure_is_from": "the Materials Project"}], "energy_above_that_mixture_meV_per_atom": 43}, "notes_on_the_results": {"notes": ["The crystal's relaxation began in space group C2 with 19 atoms in the primitive cell, and didn't keep that symmetry.", "Through its 6 O, Mg shares edges with 2 Ge and 3 V, and corners with 4 Ge. Through its 4 to 5 O, each Ge shares edges with 0 to 1 Mg and 0 to 1 V, and corners with 0 to 2 Mg, 2 to 3 Ge (Ge–O–Ge 122 to 133°) and 2 to 3 V. Through its 6 O, V1 shares edges with 2 Mg and 2 V, and corners with 6 Ge. Through its 6 O, V2 shares edges with 1 Mg, 1 Ge and 2 V, and corners with 5 Ge.", "The formation energy is relative to hcp Mg, diamond Ge, V's fitted energy and O₂'s fitted energy.", "Another structure of this formula, one from the Materials Project in space group C2, lies 1 meV per atom above the crystal, which counts as a tie, and has nearly the same volume.", "Occupations of the d shells' natural orbitals, out of 1 for each spin, with U = 1 eV on V: V2, majority 0.99, 0.98, 0.26, 0.20, 0.14 and minority 0.21, 0.18, 0.11, 0.07, 0.06; V1, majority 0.99, 0.98, 0.27, 0.21, 0.15 and minority 0.22, 0.19, 0.11, 0.06 × 2.", "The electrons with a U may settle in several states, and this is the lowest that a search found in this cell. The orbitals with a U have less symmetry than the starting structure, and the atoms were free to follow."]}, "run_times": {"relaxation_and_ground_state": ["The learned potential PET-OMat, first guess at the structure, which DFT may not use (19 atoms): 20 s on 4 vCPUs (Intel Xeon).", "r²SCAN+U single point, 3 runs (19 atoms): from 31 s (48 k-points, light settings) to 55 s (36 k-points, spin-polarised) on 4 vCPUs (AMD EPYC), summing to 2.0 min.", "r²SCAN+U single point, 24 runs (spin-polarised): from 13 s (38 atoms, 12 k-points, light settings) to 2.4 min (38 atoms, 100 k-points) on 16 vCPUs (AMD EPYC), summing to 10 min.", "r²SCAN+U search for the lowest filling of the orbitals, 3 runs (spin-polarised, light settings): from 75 s to 5.0 min (both of those: 19 atoms, 12 k-points) on 4 vCPUs (AMD EPYC), summing to 7.8 min.", "r²SCAN+U relaxation, 8 runs (spin-polarised): from 21 s (19 atoms, 48 k-points, 6 steps) to 76 s (38 atoms, 30 k-points, 8 steps) on 16 vCPUs (AMD EPYC), summing to 7.0 min.", "r²SCAN+U single point with band energies, 2 runs (38 atoms, 100 k-points, spin-polarised): 2.4 min (bands at 45 k-points) and 3.4 min (bands at 107 k-points) on 16 vCPUs (AMD EPYC).", "Together these used 6.8 vCPU-hours."]}}